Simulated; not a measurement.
{"formula": "Sc3RuRh2Ge3", "space_group": "Amm2", "property": "plasma frequency and Fermi velocity", "method": {"name": "r²SCAN", "program": "The DFT code and BoltzTraP2 26.3.1", "known_error": "In our tests on 28 metals, its plasma frequencies missed the measured ones by 13% in the median and were mostly too high, most of all in the magnets Fe and FeSn, at 1.7 and 2.6 times the measured."}, "notes": ["BoltzTraP2 interpolated the bands from 248 irreducible k-points. The sums over the Fermi surface are at 300 K, without spin–orbit coupling. The plasma frequency is Drude's, unscreened. All electrons are taken to have one mean free path λ, which isn't calculated. Correlations that make electrons heavier are left out."], "caution": "Some of these results are doubtful; see the notes after them.", "values": {"plasma_frequency_eV": 4.39, "rms_fermi_velocity_1e5_m_per_s": 5.77, "resistivity_times_mean_free_path_1e-16_ohm_m2": 15.3, "lowest_plasma_frequency_eV": 1.5, "highest_plasma_frequency_eV": 7.27, "resistivity_times_mean_free_path_along_best_axis_1e-16_ohm_m2": 5.78, "resistivity_times_mean_free_path_along_worst_axis_1e-16_ohm_m2": 101}, "structure": {"cell": {"a": 3.73, "b": 11.643, "c": 6.771}, "sites": [["Sc", "2a", 0, 0, 0], ["Sc", "4d", 0, 0.2057, 0.3757], ["Ru", "2b", 0.5, 0, 0.341], ["Rh", "4e", 0.5, 0.123, 0.7075], ["Ge", "2a", 0, 0, 0.5847], ["Ge", "4e", 0.5, 0.1667, 0.084]], "relaxed_in": "r²SCAN", "starting_structure": "a calculated one from the Open Quantum Materials Database"}, "ground_state": {"method": "r²SCAN", "program": "dft", "energy_above_hull_meV_per_atom": 3, "magnetic_order": "none"}, "notes_on_the_results": {"notes": ["The plasma frequency is 7.27 eV along a, 1.68 along c and 1.50 along b, with a root mean square of 4.39. On their own k-mesh, these sums have 0.36 states per eV and atom at the Fermi level.", "The resistivity times λ is 5.78 × 10⁻¹⁶ Ω m² along a, 79.1 along c and 101 along b, with a harmonic mean of 15.3.", "Its free electrons move almost only along one direction. Such a metal often opens a gap by a Peierls distortion, which needs a larger cell or less symmetry than the relaxation allows."]}, "run_times": {"this_property": ["r²SCAN single point with band energies (9 atoms, 324 k-points, bands at 92 k-points): 38 s on 4 vCPUs (AMD EPYC).", "r²SCAN single point with band energies, 2 runs (9 atoms, 324 k-points): 19 s (bands at 248 k-points) and 22 s (bands at 320 k-points) on 16 vCPUs (AMD EPYC).", "BoltzTraP2, band interpolation and Boltzmann transport, 2 runs (9 atoms, 6 bands): 5 s (92 irreducible k-points) and 5 s (248 irreducible k-points) on 4 vCPUs (AMD EPYC).", "Together these used 14 vCPU-minutes."]}}